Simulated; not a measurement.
{"formula": "BaCaSi", "space_group": "Pnma", "property": "infrared spectrum", "method": {"name": "r²SCAN, from the harmonic vibrations at Γ and the Born charges", "program": "dft", "known_error": "In our tests of r²SCAN on 200 measured infrared and Raman lines of 41 crystals, half of the frequencies were within 1.6% and nine in ten within 7%, soft ones worst, but no intensity was compared with a measurement."}, "notes": ["By symmetry, the optical modes are 6Ag + 3B1g + 6B2g + 3B3g, seen in Raman spectra alone; 5B1u + 2B2u + 5B3u, seen in infrared spectra alone; and 3Au, seen in neither.", "The lines are at their harmonic, transverse frequencies. Stability away from Γ wasn't calculated. Intensities are areas, averaged over directions and for a mole of the formula as it's written. A relative one has the largest as 100, and is null where symmetry forbids the line. Brackets give the direction of the field that is absorbed. Only the main shares of the kinetic energy are given. A line with no motion named may still stretch bonds."], "caution": "Some of these results are doubtful; see the notes after them.", "values": {"infrared_active_lines": 12, "strongest_line_cm-1": 198, "its_intensity_km_per_mol": 582, "total_intensity_km_per_mol": 2228, "highest_polar_longitudinal_frequency_cm-1": 254, "lines": [{"frequency_cm-1": 51, "symmetry": "B3u (∥ a)", "relative_intensity": 1, "raman_active": false, "kinetic_energy": "Ba 93%"}, {"frequency_cm-1": 55, "symmetry": "Au", "relative_intensity": null, "raman_active": false, "kinetic_energy": "Ba 100%"}, {"frequency_cm-1": 56, "symmetry": "Ag", "relative_intensity": null, "raman_active": true, "kinetic_energy": "Ba 97%"}, {"frequency_cm-1": 64, "symmetry": "B1g", "relative_intensity": null, "raman_active": true, "kinetic_energy": "Ba 95%"}, {"frequency_cm-1": 66, "symmetry": "B2g", "relative_intensity": null, "raman_active": true, "kinetic_energy": "Ba 91%"}, {"frequency_cm-1": 68, "symmetry": "B3g", "relative_intensity": null, "raman_active": true, "kinetic_energy": "Ba 100%"}, {"frequency_cm-1": 70, "symmetry": "Ag", "relative_intensity": null, "raman_active": true, "kinetic_energy": "Ba 91%"}, {"frequency_cm-1": 73, "symmetry": "B1u (∥ c)", "relative_intensity": 3, "raman_active": false, "kinetic_energy": "Ba 77%, Ca 19%"}, {"frequency_cm-1": 85, "symmetry": "B2g", "relative_intensity": null, "raman_active": true, "kinetic_energy": "Ba 98%"}, {"frequency_cm-1": 99, "symmetry": "B2u (∥ b)", "relative_intensity": 39, "raman_active": false, "kinetic_energy": "Si 36%, Ba 33%, Ca 31%"}, {"frequency_cm-1": 105, "symmetry": "B3u (∥ a)", "relative_intensity": 22, "raman_active": false, "kinetic_energy": "Ca 42%, Ba 31%, Si 27%"}, {"frequency_cm-1": 115, "symmetry": "Au", "relative_intensity": null, "raman_active": false, "kinetic_energy": "Ca 59%, Si 41%"}, {"frequency_cm-1": 120, "symmetry": "B1u (∥ c)", "relative_intensity": 23, "raman_active": false, "kinetic_energy": "Ba 37%, Si 32%, Ca 31%"}, {"frequency_cm-1": 122, "symmetry": "Ag", "relative_intensity": null, "raman_active": true, "kinetic_energy": "Ca 62%, Si 35%"}, {"frequency_cm-1": 137, "symmetry": "B3g", "relative_intensity": null, "raman_active": true, "kinetic_energy": "Ca 52%, Si 48%"}, {"frequency_cm-1": 143, "symmetry": "B1u (∥ c)", "relative_intensity": 0, "raman_active": false, "kinetic_energy": "Ca 54%, Si 29%, Ba 18%"}, {"frequency_cm-1": 149, "symmetry": "B1g", "relative_intensity": null, "raman_active": true, "kinetic_energy": "Si 60%, Ca 37%"}, {"frequency_cm-1": 157, "symmetry": "B2g", "relative_intensity": null, "raman_active": true, "kinetic_energy": "Ca 97%"}, {"frequency_cm-1": 162, "symmetry": "Ag", "relative_intensity": null, "raman_active": true, "kinetic_energy": "Ca 67%, Si 29%"}, {"frequency_cm-1": 166, "symmetry": "B3u (∥ a)", "relative_intensity": 4, "raman_active": false, "kinetic_energy": "Ca 81%", "motion": "stretches Ca–Si"}, {"frequency_cm-1": 176, "symmetry": "B2g", "relative_intensity": null, "raman_active": true, "kinetic_energy": "Ca 85%"}, {"frequency_cm-1": 184, "symmetry": "Ag", "relative_intensity": null, "raman_active": true, "kinetic_energy": "Si 61%, Ca 35%", "motion": "stretches Ca–Si"}, {"frequency_cm-1": 195, "symmetry": "B1u (∥ c)", "relative_intensity": 73, "raman_active": false, "kinetic_energy": "Si 65%, Ca 34%", "motion": "stretches Ca–Si"}, {"frequency_cm-1": 196, "symmetry": "B1g", "relative_intensity": null, "raman_active": true, "kinetic_energy": "Ca 58%, Si 39%", "motion": "stretches Ca–Si"}, {"frequency_cm-1": 196, "symmetry": "Au", "relative_intensity": null, "raman_active": false, "kinetic_energy": "Si 59%, Ca 41%", "motion": "stretches Ca–Si"}, {"frequency_cm-1": 197, "symmetry": "B3u (∥ a)", "relative_intensity": 88, "raman_active": false, "kinetic_energy": "Si 62%, Ca 38%", "motion": "stretches Ca–Si"}, {"frequency_cm-1": 198, "symmetry": "B2u (∥ b)", "relative_intensity": 100, "raman_active": false, "kinetic_energy": "Si 50%, Ca 49%", "motion": "stretches Ca–Si"}, {"frequency_cm-1": 200, "symmetry": "B3g", "relative_intensity": null, "raman_active": true, "kinetic_energy": "Si 52%, Ca 48%", "motion": "stretches Ca–Si"}, {"frequency_cm-1": 209, "symmetry": "B2g", "relative_intensity": null, "raman_active": true, "kinetic_energy": "Si 92%", "motion": "stretches Ca–Si"}, {"frequency_cm-1": 210, "symmetry": "Ag", "relative_intensity": null, "raman_active": true, "kinetic_energy": "Si 70%, Ca 30%", "motion": "stretches Ca–Si"}, {"frequency_cm-1": 211, "symmetry": "B1u (∥ c)", "relative_intensity": 26, "raman_active": false, "kinetic_energy": "Si 56%, Ca 43%", "motion": "stretches Ca–Si"}, {"frequency_cm-1": 229, "symmetry": "B3u (∥ a)", "relative_intensity": 3, "raman_active": false, "kinetic_energy": "Si 84%", "motion": "stretches Ca–Si"}, {"frequency_cm-1": 229, "symmetry": "B2g", "relative_intensity": null, "raman_active": true, "kinetic_energy": "Si 96%", "motion": "stretches Ca–Si"}]}, "structure": {"cell": {"a": 8.571, "b": 5.077, "c": 9.121}, "sites": [["Ba", "4c", 0.0272, 0.25, 0.1768], ["Ca", "4c", 0.1418, 0.25, 0.5755], ["Si", "4c", 0.2825, 0.25, 0.893]], "relaxed_in": "r²SCAN", "starting_structure": "a calculated one from the Materials Project"}, "ground_state": {"method": "r²SCAN", "program": "dft", "energy_above_hull_meV_per_atom": 0, "magnetic_order": "none"}, "notes_on_the_results": {"notes": ["The second strongest line, at 197 cm⁻¹, is 88% as strong as the strongest, so a small error could make them change places.", "The Born charges, as means over directions and each element's atoms, are 2.52 for Ba, 1.72 for Ca and −4.24 for Si.", "The remaining notes are on the crystal's structure and ground state.", "In r²SCAN, a gap as narrow as this crystal's is often half the real one, or less."]}, "run_times": {"this_property": ["r²SCAN DFPT Γ-point phonons, permittivity and Born charges with their ground state (12 atoms, 90 k-points, further k-points of its own for the field's response): 98 s on 16 vCPUs (AMD EPYC)."]}}